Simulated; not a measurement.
{"material": "amorphous Mg₀.₇Al₀.₃O₁.₁₅ on GaN", "family": "amorphous insulators on GaN and silicon carbide", "design": {"channel": "GaN", "host": "Mg", "guest": "Al", "share": 0.3, "nitrogen": 0}, "what": "one cell of amorphous Mg₀.₇Al₀.₃O₁.₁₅", "formula": "Al18Mg42O69", "method": "Quenched from the melt with the learned potential PET-MAD, which also gave the vibrations, and relaxed with its cell in r²SCAN (our DFT code). The gap with vibrations is from one snapshot, so its difference from the gap at rest is noisy. A gap is at Γ. It passes over one filled level for every 20 anions, and up to as many empty ones that are spread over fewer than ten atoms. The optical permittivity is from r²SCAN in VASP.", "check_against_measurements": {"summary": "Barriers for holes were compared with 18 photoemission values from three groups, mostly of simple oxides on GaN. A change of insulator within one group's values was 0.63 eV off, against 1.03 eV for predicting no change, but among the metal oxides alone it was hardly better than predicting no change. Barriers for electrons failed the same check (1.6 eV off, no better than no change), and oxynitrides, the interface's own dipole and the other properties are unchecked.", "properties": {"barrier for holes": {"bar": "missed, with an error in a change of 0.63 eV, where 0.5 was allowed and predicting no change gives 1.03", "least_change_taken_as_resolved": "0.65 eV"}}, "failed": {"barrier for electrons": "an error in a change of 1.63 eV, against a bar of 0.50 and 1.60 for predicting no change"}}, "known_limit": "Against 12 measured cases on GaN and SiC, ten of this method's conduction edges were within about 0.8 eV, as often high as low. MgO's was about 3 eV too low, and that of an oxide of Al and Ti 1.5 eV too high. So a change in the barrier for electrons between insulators was no better than predicting none.", "caveats": ["By our own rule, a cell is partly crystallised if its cations' strongest Bragg peak is over half a perfect crystal's. Glassy ones have 0.15 to 0.4 of it, and some lie between.", "The hybrid's gaps of these glasses can miss those of real films by about 2 eV either way. Silica's is 9.9 eV against a measured 8.9 (Afanas'ev and Stesmans, 2000), and MgO's barriers on GaN are 2.3 eV for holes and 0.1 for electrons, against a measured 1.2 and 2.8 (Supardan and colleagues, 2019)."], "quench_ps": 14.4, "partly_crystallised": false, "density_g_cm3": 2.867, "optical_permittivity_zz": 2.749, "gap_ev": {"r2scan": 3.371, "hse06": 4.389, "dielectric_dependent_pbe0": 6.202, "dielectric_dependent_pbe0_with_vibrations": 6.091}, "cations": {"Al": {"anions_around": 4.167, "median_bond_angstrom": 1.775}, "Mg": {"anions_around": 4.762, "median_bond_angstrom": 2.037}}, "largest_force_left_ev_angstrom": 0.037, "structure_from_learned_potential": {"lattice_angstrom": [[11.507, 0.0, 0.0], [0.0, 11.507, 0.0], [0.0, 0.0, 11.507]], "sites_fractional": [["Mg", 0.9074, 0.4687, 0.7418], ["Mg", 0.01, 0.6498, 0.0829], ["Mg", 0.1017, 0.3273, 0.4977], ["O", 0.8063, 0.9326, 0.8576], ["O", 0.4259, 0.9061, 0.2515], ["Mg", 0.6576, 0.9985, 0.8177], ["Al", 0.8509, 0.3945, 0.5198], ["O", 0.0575, 0.4795, 0.814], ["Mg", 0.6336, 0.3619, 0.1907], ["Mg", 0.0977, 0.8299, 0.5024], ["O", 0.2421, 0.3601, 0.1946], ["Mg", 0.3315, 0.7988, 0.1341], ["O", 0.1882, 0.8882, 0.1421], ["O", 0.0668, 0.6316, 0.2566], ["Mg", 0.4339, 0.1738, 0.8794], ["O", 0.8878, 0.4687, 0.3855], ["Al", 0.0651, 0.6315, 0.8136], ["O", 0.9316, 0.51, 0.0472], ["O", 0.5875, 0.6401, 0.7006], ["O", 0.5658, 0.4303, 0.6], ["O", 0.3696, 0.2721, 0.0013], ["O", 0.5591, 0.207, 0.1479], ["Mg", 0.2025, 0.3988, 0.8308], ["Al", 0.907, 0.7273, 0.6225], ["Mg", 0.9996, 0.3805, 0.9606], ["O", 0.1506, 0.9354, 0.8257], ["O", 0.9908, 0.6727, 0.5026], ["Mg", 0.755, 0.798, 0.9359], ["O", 0.6625, 0.0117, 0.1759], ["Mg", 0.5965, 0.8538, 0.2211], ["O", 0.3137, 0.6307, 0.1505], ["O", 0.9629, 0.3348, 0.6009], ["Mg", 0.2094, 0.5195, 0.2354], ["O", 0.7588, 0.1844, 0.7616], ["O", 0.1846, 0.6799, 0.7274], ["O", 0.7323, 0.8423, 0.3433], ["Mg", 0.2003, 0.2243, 0.2878], ["O", 0.7055, 0.6121, 0.9701], ["O", 0.0168, 0.0517, 0.9731], ["O", 0.1742, 0.0546, 0.3529], ["O", 0.3194, 0.3723, 0.7152], ["O", 0.1692, 0.9792, 0.5908], ["Al", 0.3386, 0.2387, 0.6496], ["Mg", 0.0657, 0.8192, 0.2409], ["O", 0.9499, 0.2665, 0.099], ["O", 0.9996, 0.8914, 0.3768], ["Mg", 0.8578, 0.9057, 0.4682], ["Mg", 0.8854, 0.1778, 0.6361], ["Mg", 0.5029, 0.393, 0.9724], ["Mg", 0.2698, 0.0255, 0.2115], ["Al", 0.3033, 0.7137, 0.6378], ["Al", 0.2248, 0.311, 0.0441], ["Mg", 0.5737, 0.645, 0.8662], ["O", 0.3116, 0.131, 0.7625], ["O", 0.3576, 0.7755, 0.9674], ["Mg", 0.3212, 0.5928, 0.9845], ["O", 0.45, 0.5329, 0.8841], ["Mg", 0.8815, 0.0757, 0.8713], ["O", 0.681, 0.3689, 0.0239], ["O", 0.2572, 0.7593, 0.4935], ["Al", 0.6602, 0.5536, 0.6064], ["O", 0.5388, 0.8337, 0.504], ["O", 0.3702, 0.5444, 0.347], ["Mg", 0.5299, 0.0477, 0.547], ["Al", 0.7865, 0.4814, 0.0116], ["O", 0.4834, 0.2136, 0.5974], ["O", 0.9986, 0.0972, 0.7371], ["O", 0.5686, 0.2849, 0.846], ["Al", 0.6679, 0.7687, 0.4602], ["Al", 0.7203, 0.2759, 0.8981], ["O", 0.8327, 0.3887, 0.8758], ["Al", 0.0292, 0.1325, 0.0992], ["Mg", 0.564, 0.2916, 0.4664], ["O", 0.7799, 0.2569, 0.2822], ["O", 0.5337, 0.9869, 0.704], ["O", 0.7139, 0.7969, 0.1038], ["O", 0.862, 0.081, 0.4723], ["Mg", 0.4409, 0.4915, 0.7146], ["Mg", 0.3912, 0.8597, 0.4211], ["O", 0.7424, 0.1451, 0.9872], ["Mg", 0.7219, 0.5186, 0.3423], ["O", 0.2158, 0.4615, 0.9903], ["Mg", 0.5526, 0.8121, 0.6818], ["Al", 0.2368, 0.072, 0.4869], ["O", 0.1765, 0.1568, 0.1264], ["Mg", 0.6217, 0.2732, 0.6847], ["Mg", 0.2342, 0.7925, 0.8523], ["Mg", 0.4917, 0.5214, 0.459], ["O", 0.5223, 0.0381, 0.9474], ["Mg", 0.1392, 0.1136, 0.8575], ["O", 0.7375, 0.5263, 0.1778], ["Al", 0.6745, 0.6523, 0.1195], ["Al", 0.0121, 0.5726, 0.3913], ["O", 0.5875, 0.4124, 0.3543], ["Al", 0.4396, 0.5679, 0.2127], ["O", 0.6109, 0.1248, 0.4149], ["Al", 0.7563, 0.1726, 0.4086], ["O", 0.2347, 0.2195, 0.5344], ["O", 0.3662, 0.1613, 0.2787], ["O", 0.7739, 0.7836, 0.5694], ["O", 0.9786, 0.8634, 0.6272], ["Mg", 0.2601, 0.5846, 0.4634], ["Mg", 0.462, 0.884, 0.8977], ["O", 0.3745, 0.5879, 0.5884], ["Mg", 0.9334, 0.3361, 0.2583], ["O", 0.3717, 0.8178, 0.7266], ["O", 0.9549, 0.8087, 0.1125], ["O", 0.0998, 0.7117, 0.941], ["O", 0.7444, 0.2819, 0.5219], ["O", 0.1334, 0.4836, 0.4251], ["Mg", 0.003, 0.07, 0.3545], ["O", 0.6025, 0.8118, 0.8555], ["O", 0.0417, 0.2504, 0.3565], ["O", 0.8006, 0.5032, 0.6134], ["Al", 0.063, 0.9643, 0.7011], ["O", 0.6448, 0.6147, 0.4611], ["O", 0.9306, 0.0545, 0.1971], ["Al", 0.6114, 0.0952, 0.0577], ["Mg", 0.5182, 0.088, 0.2743], ["Mg", 0.407, 0.2885, 0.1732], ["O", 0.5477, 0.6772, 0.2036], ["O", 0.9254, 0.6526, 0.7525], ["Mg", 0.0656, 0.8864, 0.002], ["Mg", 0.3391, 0.98, 0.6808], ["O", 0.4829, 0.444, 0.1379], ["Mg", 0.8092, 0.1634, 0.145], ["Mg", 0.8277, 0.8996, 0.1879], ["O", 0.1312, 0.2693, 0.922], ["O", 0.3722, 0.0064, 0.5073]]}, "structure_after_r2scan": {"lattice_angstrom": [[11.392, 0.022, 0.231], [0.022, 11.482, 0.151], [0.231, 0.151, 11.567]], "sites_fractional": [["Mg", 0.9186, 0.4633, 0.735], ["Mg", 0.0102, 0.6481, 0.0811], ["Mg", 0.1014, 0.3247, 0.501], ["O", 0.8069, 0.9358, 0.8548], ["O", 0.432, 0.9091, 0.2515], ["Mg", 0.6662, 0.014, 0.8052], ["Al", 0.8464, 0.3932, 0.5253], ["O", 0.0712, 0.4752, 0.8038], ["Mg", 0.6342, 0.371, 0.1858], ["Mg", 0.0998, 0.8323, 0.5045], ["O", 0.2452, 0.3561, 0.2031], ["Mg", 0.3419, 0.799, 0.1296], ["O", 0.1975, 0.8899, 0.1465], ["O", 0.0594, 0.6254, 0.2557], ["Mg", 0.4322, 0.1843, 0.8794], ["O", 0.8856, 0.4671, 0.3895], ["Al", 0.0693, 0.6272, 0.8108], ["O", 0.922, 0.5277, 0.0189], ["O", 0.5749, 0.6319, 0.7071], ["O", 0.5628, 0.4302, 0.5968], ["O", 0.3679, 0.2791, 0.0041], ["O", 0.5673, 0.2094, 0.1485], ["Mg", 0.2142, 0.3946, 0.8426], ["Al", 0.9052, 0.7243, 0.6264], ["Mg", 0.0123, 0.3912, 0.9667], ["O", 0.1438, 0.9275, 0.8326], ["O", 0.9905, 0.67, 0.5056], ["Mg", 0.7492, 0.7958, 0.9251], ["O", 0.6682, 0.0103, 0.1691], ["Mg", 0.6015, 0.8528, 0.2151], ["O", 0.3056, 0.6305, 0.1479], ["O", 0.9592, 0.3328, 0.6039], ["Mg", 0.2055, 0.5134, 0.2409], ["O", 0.7498, 0.1787, 0.7598], ["O", 0.1766, 0.692, 0.7151], ["O", 0.7373, 0.8394, 0.3393], ["Mg", 0.2034, 0.2193, 0.2952], ["O", 0.6865, 0.6106, 0.9641], ["O", 0.0195, 0.0552, 0.9787], ["O", 0.1777, 0.0513, 0.3624], ["O", 0.3272, 0.3644, 0.7219], ["O", 0.1709, 0.9747, 0.5992], ["Al", 0.3395, 0.2346, 0.6525], ["Mg", 0.0704, 0.8127, 0.242], ["O", 0.9565, 0.2758, 0.105], ["O", 0.0039, 0.8882, 0.3769], ["Mg", 0.8593, 0.9027, 0.4689], ["Mg", 0.8849, 0.1717, 0.6389], ["Mg", 0.4979, 0.4021, 0.9711], ["Mg", 0.2765, 0.0225, 0.2187], ["Al", 0.3029, 0.7156, 0.6282], ["Al", 0.2188, 0.3026, 0.0565], ["Mg", 0.5433, 0.6536, 0.8737], ["O", 0.3121, 0.1246, 0.7669], ["O", 0.3635, 0.7912, 0.9615], ["Mg", 0.2807, 0.5929, 0.9886], ["O", 0.4171, 0.5353, 0.8858], ["Mg", 0.8844, 0.0751, 0.8812], ["O", 0.6783, 0.3733, 0.017], ["O", 0.2602, 0.7623, 0.4849], ["Al", 0.6554, 0.5536, 0.6085], ["O", 0.5419, 0.8364, 0.5048], ["O", 0.3681, 0.5462, 0.3448], ["Mg", 0.5334, 0.0446, 0.5483], ["Al", 0.782, 0.4849, 0.9868], ["O", 0.4857, 0.2096, 0.5991], ["O", 0.9987, 0.0944, 0.7402], ["O", 0.568, 0.2971, 0.843], ["Al", 0.6701, 0.7672, 0.4585], ["Al", 0.7188, 0.2793, 0.8934], ["O", 0.8332, 0.3871, 0.8648], ["Al", 0.0301, 0.1374, 0.1006], ["Mg", 0.5632, 0.2892, 0.4642], ["O", 0.7827, 0.2585, 0.2873], ["O", 0.5324, 0.9846, 0.7075], ["O", 0.7236, 0.7923, 0.0979], ["O", 0.8618, 0.0773, 0.4777], ["Mg", 0.4373, 0.4947, 0.7146], ["Mg", 0.3966, 0.8641, 0.4202], ["O", 0.7524, 0.1533, 0.9873], ["Mg", 0.7212, 0.5151, 0.3419], ["O", 0.1824, 0.4529, 0.0102], ["Mg", 0.5561, 0.8093, 0.6815], ["Al", 0.238, 0.0707, 0.4934], ["O", 0.1765, 0.156, 0.135], ["Mg", 0.62, 0.2784, 0.681], ["Mg", 0.2428, 0.7893, 0.8444], ["Mg", 0.4891, 0.521, 0.4564], ["O", 0.5303, 0.0513, 0.9442], ["Mg", 0.1393, 0.1133, 0.8521], ["O", 0.7345, 0.5274, 0.1784], ["Al", 0.6725, 0.6502, 0.1139], ["Al", 0.0081, 0.5712, 0.3949], ["O", 0.5836, 0.4118, 0.3521], ["Al", 0.434, 0.5701, 0.207], ["O", 0.6141, 0.122, 0.4139], ["Al", 0.7595, 0.1715, 0.413], ["O", 0.2358, 0.2178, 0.5407], ["O", 0.3701, 0.1582, 0.2796], ["O", 0.7701, 0.7786, 0.5712], ["O", 0.9736, 0.8629, 0.6281], ["Mg", 0.2553, 0.5863, 0.4624], ["Mg", 0.4693, 0.9032, 0.8888], ["O", 0.3687, 0.5849, 0.5842], ["Mg", 0.9374, 0.3331, 0.2663], ["O", 0.3728, 0.8128, 0.7163], ["O", 0.9686, 0.8106, 0.1105], ["O", 0.1253, 0.6878, 0.9403], ["O", 0.7413, 0.2797, 0.5243], ["O", 0.1313, 0.482, 0.4249], ["Mg", 0.0055, 0.0666, 0.3554], ["O", 0.6009, 0.8115, 0.8497], ["O", 0.0422, 0.2465, 0.365], ["O", 0.7974, 0.5023, 0.6182], ["Al", 0.0578, 0.9566, 0.7081], ["O", 0.6441, 0.6143, 0.4612], ["O", 0.9299, 0.0582, 0.2008], ["Al", 0.6173, 0.0993, 0.0549], ["Mg", 0.5249, 0.087, 0.275], ["Mg", 0.4101, 0.2895, 0.1747], ["O", 0.5387, 0.6836, 0.191], ["O", 0.9264, 0.6498, 0.7573], ["Mg", 0.0826, 0.8957, 0.0082], ["Mg", 0.3409, 0.9772, 0.6801], ["O", 0.4822, 0.4471, 0.136], ["Mg", 0.8065, 0.1688, 0.1495], ["Mg", 0.8333, 0.8985, 0.1805], ["O", 0.1369, 0.2619, 0.9268], ["O", 0.3758, 0.0076, 0.5089]]}, "run_times": ["r²SCAN and HSE06 on the channel's crystal in our DFT code (4 atoms): 11 s on 16 vCPUs (Intel Xeon).", "melt, quench and vibrations of the glass with PET-MAD, 6 runs (129 atoms): 3,215 to 3,412 s each on 4 vCPUs (AMD EPYC).", "r²SCAN relaxation of the glass in our DFT code, 6 runs (129 atoms): 93 to 545 s each on 16 vCPUs (AMD EPYC, Intel Xeon).", "levels of the glass in our DFT code, once with HSE06 and twice with dielectric-dependent PBE0, 6 runs (129 atoms): 276 to 616 s each on 16 vCPUs (AMD EPYC, Intel Xeon).", "melt and quench of the insulator on the channel with PET-MAD, 10 runs (306 atoms): 802 to 1,807 s each on 16 vCPUs (AMD EPYC, Intel Xeon).", "r²SCAN relaxation of the stack in our DFT code, 10 runs (396 atoms): 288 to 1,041 s each on 16 vCPUs (AMD EPYC, Intel Xeon)."]}